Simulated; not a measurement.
{"formula": "ZnGa2Se4", "space_group": "P-42m", "property": "point defect", "of": {"defect": "Ga on Zn's site"}, "method": {"name": "r²SCAN supercell at one k-point, searched from several starting structures in PBEsol, corrected for its size, and set against HSE06's band edges", "program": "VASP 6.6.1, with our DFT code for the band edges and the permittivity, and pydefect 0.10.1 for the correction"}, "notes": ["Charges from +1 to −1 were calculated, in a supercell of 56 atoms whose images lie 11.3 Å apart. There, at one mean-value k-point, away from Γ, VASP relaxed eleven defect structures with PBEsol, and then, with r²SCAN, the best at each charge that the defect held. A relaxation stops, often at its first step in the second functional, once it is predicted to gain under 4 meV more in the first or 8 meV in the second, and that gain is counted. One that runs out of steps may have up to 50 meV left. The size correction (after Kumagai and Oba) uses a static permittivity of 9.9 to 10.2 by axis.", "Only the nearest neighbours are listed, so longer bonds may be left out.", "The remaining notes are on the crystal's structure and ground state.", "The gap in r²SCAN is typically 20 to 30% too narrow, by our tests."], "caution": "The crystal's structure or ground state is in some doubt; see the notes after the results.", "structure": {"cell": {"a": 5.463, "c": 5.635}, "sites": [["Zn", "1a", 0, 0, 0], ["Ga", "2f", 0.5, 0, 0.5], ["Se", "4n", 0.2659, 0.2659, 0.2394]], "relaxed_in": "r²SCAN", "starting_structure": "a calculated one from the Alexandria database"}, "values": {"host_band_gap_eV": 2.17, "stable_charges": [1, 0], "transition_levels": [{"charges": "+1/0", "above_valence_band_eV": 2.15, "below_conduction_band_eV": 0.02, "kind": "shallow donor"}], "formation_energy_with_fermi_level_at_valence_band_top_eV": {"+1": -1.31, "0": 0.84, "-1": 3.6}, "formation_energy_with_fermi_level_in_mid_gap_eV": -0.22, "growth_for_these_energies": {"favours_the_defect": "most", "chemical_potentials_from_elements_at_0_K_eV": {"Ga": -0.64, "Zn": -1.07}, "in_equilibrium_with": ["solid Ga₇Se₁₀ (structure by analogy)", "solid GaSe from the Materials Project"]}, "opposite_growth": {"chemical_potentials_from_elements_at_0_K_eV": {"Ga": -1.82, "Zn": -1.7}, "in_equilibrium_with": ["elemental Se", "solid ZnSe from the Materials Project"], "adds_to_formation_energy_eV": 0.56}}, "ground_state": {"method": "r²SCAN", "program": "our DFT code", "energy_above_hull_meV_per_atom": 9, "magnetic_order": "none"}, "notes_on_the_results": {"notes": ["Aligned by the mean electrostatic potential, HSE06's valence-band top lies 0.29 eV below r²SCAN's, and its conduction-band bottom 0.22 eV above r²SCAN's, whose gap is 1.67 eV with the supercell's settings. Unless it is said below, a deep level stays put while those edges move, so its depth changes by that edge's shift.", "The level (+1/0) is shallow: no deeper state of its electron was found by a search that began in PBEsol, and a hydrogen-like model with a calculated band mass of 0.17 free-electron masses binds it by roughly 0.023 eV. No negative state was found to be stable in the gap (though the crossing (+1/−1) lies only 0.28 eV inside the conduction band).", "At a charge of +1, it has 4 Se at 2.45 Å, where Zn had 4 Se at 2.46 Å.", "At a charge of −1 it or the atoms near it can rearrange, but the best such structure that was found misses being stable by 0.58 eV where it comes nearest: it has 4 Se at 2.59 to 3.13 Å and 2 Ga at 2.86 to 2.97 Å, where Zn had 4 Se at 2.46 Å (of which 1 Se is now 3.85 Å away), and lies 1.6 Å off the site.", "With the Fermi level less than 1.31 eV above the valence-band top its energy is below zero, so it would form until it had pushed the Fermi level back.", "The remaining notes are on the crystal's structure and ground state.", "The crystal lies 9 meV per atom above another structure of this formula, one from the Materials Project in space group I-4."], "on_the_method": {"known_error": "This sort of defect wasn't checked systematically, but donors' levels deeper than 0.1 eV were 0.4 eV from measured ones on average, and anion vacancies' 0.6 eV; formation energies were 0.5 eV off for Schottky and Frenkel pairs, nearly all in halides, and a like calculation of neutral oxygen vacancies was 0.8 eV off."}}, "run_times": {"this_property": ["Our DFT code, r²SCAN single point (7 atoms, 54 k-points): 7 s on 4 vCPUs (Intel Xeon).", "Our DFT code, HSE06 single point with band energies, 2 runs (7 atoms, 54 k-points, bands at 1 k-point): 20 to 42 s each on 16 vCPUs.", "Our DFT code, r²SCAN single point with band energies (7 atoms, 108 k-points, bands at 4 k-points): 8 s on 4 vCPUs (Intel Xeon).", "Our DFT code, r²SCAN DFPT Γ-point phonons, permittivity and Born charges with their ground state (7 atoms, 5×5×5 k-mesh, further k-points of its own for the field's response): 29 s on 16 vCPUs (AMD EPYC).", "pydefect, finite-size charge corrections, 13 runs: 1 to 3 s each on 4 vCPUs (AMD EPYC), summing to 26 s.", "Its runs, timed or not, include those on the perfect crystal, and any on an element, but not those behind its hull of competing phases."]}}